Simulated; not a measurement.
{"property": "migration barrier of a dopant or an impurity", "host": "Ni", "host_structure": "fcc", "guest": "N", "defect": "interstitial N", "definition": "The highest point of the lowest path that was found on which the guest can travel without end in at least one direction, counted from the defect's lowest form (a form is a relaxed local minimum). As for diffusion in equilibrium, the path needn't pass through that form, though a guest that starts there has to get out of it first. The guest may take a host atom's site while that atom stays beside it (within 3.3 Å for the lowest form, unless the path has a lower one, and about 4.7 Å on the way). It leaves out the energy to form the defect, and any trapping at others.", "method": "Plane-wave PAW DFT in our DFT code, on the host's r²SCAN lattice, with the supercell fixed and all atoms free. Forms were relaxed from many starts and joined by climbing-image elastic bands, in r²SCAN at 420 eV, in 108 sites with 2×2×2 k-points. In all it took 19 relaxations and 15 bands in r²SCAN. r²SCAN's barrier is from single points on the deciding structures, at 520 eV with 5×5×5 k-points. The moments were free, from one start in which none was reversed. There is no zero-point, thermal, spin–orbit or added dispersion term.", "known_errors": "r²SCAN missed 13 measured barriers of H, C, N and O in elemental metals by 0.18 eV on average (at worst 0.60 too high). No compound was checked. The search can miss a lower form or path. A second one, with other random starts and twice the effort, moved 3 of 97 barriers by over 0.1 eV. VASP, on the same structures, came within 0.02 eV of 18 r²SCAN barriers of closed-shell defects in hosts with a gap, on average, and 0.11 at worst.", "migration_barrier_eV": {"r2SCAN": 1.25}, "r2SCAN_barrier_is_for_travel": "in all three dimensions", "directions": {"about": "These are r²SCAN's as relaxed, and those by extent count from form A. Directions and planes are in the conventional cell, and stand for their equivalents, which together may span more dimensions than one path does. All but the lowest had a lighter search, and so are upper bounds.", "r2SCAN_barriers_by_extent_of_travel_eV": {"in all three dimensions": 1.32}}, "path": {"about": "Structures and energies here are r²SCAN's as relaxed, before the final single points, and energies count from form A. A letter stands for all of a form's copies by symmetry, and a hop may be taken either way. Up to five of the lowest forms are listed, with those on the path. Other atoms than those named may lie well off their sites.", "forms": {"A": {"r2SCAN_energy_eV": 0.0, "is": "N between the sites. Nearest to the guest are 6 Ni at 1.82 Å."}, "B": {"r2SCAN_energy_eV": 1.0, "is": "N between the sites. Nearest to the guest are 4 Ni at 1.71 Å."}}, "hops": [{"hop": 1, "between": ["A", "B"], "largest_moves": "N by 1.5 Å", "r2SCAN_energies_along_it_eV": [0.0, 0.49, 1.32, 1.13, 1.0], "is_the_highest": true, "its_moments_or_occupations_change_on_the_way": true}], "a_sequence_of_hops_that_repeats": [1, 1], "at_the_highest_saddle": "Nearest to the guest are 3 Ni at 1.71 Å and 1 Ni at 2.00 Å."}, "r2SCAN_as_relaxed_by_sites_in_the_supercell_eV": {"108": 1.32}, "structures": {"about": "The cells are the host's r²SCAN ones. The atoms are those within 4.5 Å of the guest, in Å from it, as r²SCAN relaxed them. The saddle needn't lie beside the lowest form.", "space_group": "Fm-3m (225)", "conventional_cell_ang": [[3.478, 0.0, 0.0], [0.0, 3.478, 0.0], [0.0, 0.0, 3.478]], "supercell_ang": [[0.0, -10.433, 0.0], [-10.433, 0.0, 0.0], [0.0, 0.0, -10.433]], "lowest_form": ["N 0.00 0.00 0.00", "Ni 0.00 0.00 1.82", "Ni 0.00 1.82 0.00", "Ni -1.82 0.00 0.00", "Ni 1.82 0.00 0.00", "Ni 0.00 -1.82 0.00", "Ni 0.00 0.00 -1.82", "Ni 1.77 1.77 1.77", "Ni -1.77 1.77 1.77", "Ni 1.77 -1.77 1.77", "Ni -1.77 -1.77 1.77", "Ni 1.77 1.77 -1.77", "Ni -1.77 1.77 -1.77", "Ni 1.77 -1.77 -1.77", "Ni -1.77 -1.77 -1.77", "Ni 1.75 0.00 3.49", "Ni 0.00 3.49 1.75", "Ni 0.00 1.75 3.49", "Ni 3.49 0.00 1.75", "Ni -3.49 0.00 1.75", "Ni 3.49 1.75 0.00", "Ni 0.00 -3.49 1.75", "Ni 1.75 3.49 0.00", "Ni 1.75 -3.49 0.00", "Ni -1.75 3.49 0.00", "Ni -3.49 1.75 0.00", "Ni 0.00 -1.75 3.49", "Ni 1.75 0.00 -3.49", "Ni 0.00 1.75 -3.49", "Ni -1.75 0.00 3.49", "Ni 3.49 -1.75 0.00", "Ni -3.49 -1.75 0.00", "Ni 3.49 0.00 -1.75", "Ni -3.49 0.00 -1.75", "Ni -1.75 -3.49 0.00", "Ni 0.00 3.49 -1.75", "Ni 0.00 -3.49 -1.75", "Ni 0.00 -1.75 -3.49", "Ni -1.75 0.00 -3.49"], "highest_saddle": ["N 0.00 0.00 0.00", "Ni 0.63 -0.63 1.46", "Ni 0.63 1.46 -0.63", "Ni -1.46 -0.63 -0.63", "Ni -1.16 1.16 1.16", "Ni 2.25 -0.50 -0.50", "Ni 0.50 -2.26 -0.50", "Ni 0.50 -0.50 -2.26", "Ni 2.27 1.26 1.26", "Ni -1.26 -2.28 1.26", "Ni -1.26 1.26 -2.28", "Ni 0.53 1.24 3.00", "Ni 0.53 3.00 1.24", "Ni -1.25 -0.53 3.00", "Ni -3.00 -0.53 1.24", "Ni -1.25 3.00 -0.53", "Ni -3.00 1.24 -0.53", "Ni 2.29 -2.29 1.26", "Ni 2.29 1.27 -2.29", "Ni -1.27 -2.29 -2.29", "Ni 2.31 -0.52 3.04", "Ni 2.31 3.04 -0.52", "Ni 0.52 -2.31 3.04", "Ni -3.04 -2.31 -0.52", "Ni 0.52 3.04 -2.31", "Ni -3.05 -0.52 -2.31", "Ni 2.24 -2.24 -2.24", "Ni 3.98 -0.51 1.24", "Ni 3.98 1.24 -0.51", "Ni 0.50 -3.99 1.24", "Ni -1.24 -3.99 -0.51", "Ni 0.50 1.24 -3.99", "Ni -1.24 -0.51 -3.99", "Ni -1.22 2.95 2.94", "Ni -2.95 1.22 2.94", "Ni -2.95 2.94 1.22"]}, "warnings_in_any_run_including_those_set_aside": {"cutoff_below_recommended": "The cutoff of 420 eV is below the recommended 500 eV.", "lost_moment": "At the first end point and the last end point: An atom or the cell lost its initial magnetic moment.", "neb_electronic_states": "The barrier may be based on energies from two different electronic states.", "neb_end_point": "The last end point is at least 0.999 eV higher than another geometry on the same side of the energy maximum, so the barrier from this end point is underestimated."}, "run_times": ["a stretch of the search, which is many r²SCAN relaxations and elastic bands, in our DFT code, 4 runs (109 atoms): 2,219 to 7,454 s each on 32 vCPUs (AMD EPYC).", "r²SCAN single point, at the higher cutoff and on the finer mesh, in our DFT code, 2 runs (109 atoms): 186 to 192 s each on 16 vCPUs (AMD EPYC).", "r²SCAN single point, at the higher cutoff and on the finer mesh, in our DFT code, 4 runs (109 atoms): 860 to 2,112 s each on 32 vCPUs (AMD EPYC, Intel Xeon)."]}